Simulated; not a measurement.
{"material": "monolayer WSSe (S side down) on Ru(0001)", "family": "contacts to monolayer semiconductors", "design": {"channel": "S-down-WSSe", "contact": "Ru", "face": null}, "system": "monolayer WSSe (S side down) on Ru(0001)", "channel": "WSSe (S side down)", "contact": "Ru", "contact_structure": "hcp", "contact_face": "(0001)", "method": "One unstrained sheet on a slab of the contact, relaxed in r²SCAN+rVV10 by our DFT code, with 0.1 eV of Gaussian smearing, from a structure that the learned potential PET-MAD had chosen and relaxed. The free sheet's HSE06 band edges, with spin–orbit shifts from r²SCAN in VASP, are placed by the electrostatic potential at the sheet's innermost atoms. The values are the cells' weighted mean.", "check_against_measurements": {"summary": "Against published spectra of 18 monolayers on clean conductors (such as those of Bruix et al.), hole barriers were 0.20 eV off (root mean square, and 0.64 at worst), and the change from one channel to another 0.13 eV off, while three monolayer transistors' electron barriers (Xing et al. and Liu et al.) were 0.16 to 0.63 eV under the calculated ones. The change from one contact to another is much less sure: in those spectra it was 0.23 eV off, no better than predicting no change (0.20), and in devices, mostly of thicker flakes that were calculated as one sheet, it was 0.34 eV off against 0.42, a gain that rests on one laboratory's series, with only 5 of 14 large calculated changes measured at half their size or more. One more measured contact gave no result, as its relaxation didn't settle. A later comparison, with one spectrum each of MoSSe, WSSe, PtTe₂, phosphorene, arsenene and PbI₂ (such as that of Sakano et al.), was worse: their hole barriers were 0.38 eV off (0.73 for phosphorene), and a change of channel 0.41 eV, against 0.73 for predicting none. Beyond those, only the dichalcogenides of Mo and W, PtSe₂, InSe and GaSe were compared. The other properties, the metallic compounds and most of the other contacts weren't.", "properties": {"electron barrier": {"bar": "missed, with an error of 0.23 eV in a change of contact in spectra, against 0.20 for predicting no change, though it met the bar in devices and, over all the spectra, for a change of channel", "least_change_taken_as_resolved": "0.45 eV"}, "hole barrier": {"bar": "missed, with an error of 0.23 eV in a change of contact in spectra, against 0.20 for predicting no change, though it met the bar in devices and, over all the spectra, for a change of channel", "least_change_taken_as_resolved": "0.45 eV"}}, "failed": {"a barrier's change between two contacts, against spectra": "an error in a change of 0.23 eV, against a bar of 0.40 and 0.20 for predicting no change, though it beat that against devices"}}, "limits": "This is an ideal, clean and static contact to an undoped sheet, unlike a metal that is evaporated straight onto one. The free sheet's edges are moved rigidly, which leaves out the contact's screening of the gap and the mixing of their states. Barriers read from transistors can be far lower. Only pure Fe, Co and Ni have spin, and no charge density wave is looked for, though a contact's free top layer can relax into one. The sheet can shift one thin slab's work function by up to about 0.3 eV.", "notes": ["its edges are moved with the potential at its middle, so once carriers enter a band that lies on one side, the barriers can be off by about 0.3 eV"], "caution": "Some of these results are doubtful; see the notes after them.", "definitions": "The electron barrier is the sheet's conduction edge less the Fermi level, and the hole barrier the Fermi level less its valence edge. The spacing is between the two facing planes of atoms. The work of separation parts the two without letting either relax.", "free_sheet": {"structure": "Janus 2H", "lattice_A": [3.233, 3.233], "ionisation_energy_eV": 5.964, "electron_affinity_eV": 4.034}, "values": {"electron_barrier_eV": 0.675, "hole_barrier_eV": 1.255, "work_function_of_slab_underside_eV": 5.158, "vacuum_level_change_on_adding_sheet_eV": -1.158, "rigid_work_of_separation_J_per_m2": 1.393, "spacing_between_outer_planes_A": 2.297}, "cells": [{"contact_thickness": "5 planes", "contact_strains": [-0.0024, -0.0024], "area_A2": 81.47, "weight": 0.5, "values": {"electron_barrier_eV": 0.695, "hole_barrier_eV": 1.235, "work_function_of_slab_underside_eV": 5.159, "vacuum_level_change_on_adding_sheet_eV": -1.14, "rigid_work_of_separation_J_per_m2": 1.429, "spacing_between_outer_planes_A": 2.287}, "largest_force_eV_per_A": 0.01, "structure_from_learned_potential": {"cell_A": [[9.699, 0.0, 0.0], [-4.849, 8.4, 0.0], [0.0, 0.0, 28.114]], "symbols": ["W", "S", "Se", "W", "S", "Se", "W", "S", "Se", "W", "S", "Se", "W", "S", "Se", "W", "S", "Se", "W", "S", "Se", "W", "S", "Se", "W", "S", "Se", "Ru", "Ru", "Ru", "Ru", "Ru", "Ru", "Ru", "Ru", "Ru", "Ru", "Ru", "Ru", "Ru", "Ru", "Ru", "Ru", "Ru", "Ru", "Ru", "Ru", "Ru", "Ru", "Ru", "Ru", "Ru", "Ru", "Ru", "Ru", "Ru", "Ru", "Ru", "Ru", "Ru", "Ru", "Ru", "Ru", "Ru", "Ru", "Ru", "Ru", "Ru", "Ru", "Ru", "Ru", "Ru", "Ru", "Ru", "Ru", "Ru", "Ru", "Ru", "Ru", "Ru", "Ru", "Ru", "Ru", "Ru", "Ru", "Ru", "Ru", "Ru", "Ru", "Ru", "Ru", "Ru"], "positions_A": [[3.605, 7.839, 19.371], [3.557, 9.724, 17.82], [3.614, 9.704, 21.065], [1.954, 10.625, 19.394], [1.897, 12.462, 17.82], [1.967, 12.501, 21.066], [0.331, 13.407, 19.372], [0.36, 15.276, 17.811], [0.361, 15.278, 21.068], [6.844, 7.788, 19.371], [6.882, 9.618, 17.82], [6.814, 9.656, 21.066], [5.218, 10.604, 19.33], [5.209, 12.476, 17.771], [5.211, 12.479, 21.018], [3.582, 13.409, 19.329], [3.652, 15.29, 17.819], [3.608, 15.25, 21.064], [10.083, 7.828, 19.393], [10.062, 9.68, 17.85], [10.062, 9.678, 21.114], [8.445, 10.584, 19.395], [8.424, 12.42, 17.821], [8.411, 12.481, 21.064], [6.827, 13.423, 19.328], [6.853, 15.356, 17.819], [6.853, 15.276, 21.064], [0.005, -0.014, 15.409], [2.587, 0.689, 15.46], [0.758, 2.602, 15.416], [-1.106, 4.505, 15.416], [-2.996, 6.463, 15.41], [5.223, 1.289, 15.489], [3.377, 3.286, 15.463], [1.475, 5.169, 15.415], [-0.429, 7.092, 15.46], [7.876, 1.893, 15.462], [6.022, 3.875, 15.462], [4.116, 5.826, 15.411], [2.214, 7.708, 15.459], [-0.373, 1.508, 13.382], [2.238, 2.154, 13.382], [0.373, 4.092, 13.382], [-1.492, 6.03, 13.382], [-3.357, 7.969, 13.382], [4.85, 2.8, 13.382], [2.984, 4.738, 13.382], [1.119, 6.677, 13.382], [4.103, 0.215, 13.382], [7.461, 3.446, 13.382], [5.596, 5.384, 13.382], [3.73, 7.323, 13.382], [6.715, 0.862, 13.382], [0.0, 0.0, 11.218], [2.611, 0.646, 11.218], [0.746, 2.584, 11.218], [-1.119, 4.523, 11.218], [-2.984, 6.461, 11.218], [5.222, 1.292, 11.218], [3.357, 3.231, 11.218], [1.492, 5.169, 11.218], [-0.373, 7.107, 11.218], [7.834, 1.938, 11.218], [5.969, 3.877, 11.218], [4.103, 5.815, 11.218], [2.238, 7.753, 11.218], [-0.373, 1.508, 9.061], [2.238, 2.154, 9.061], [0.373, 4.092, 9.061], [-1.492, 6.03, 9.061], [-3.357, 7.969, 9.061], [4.85, 2.8, 9.061], [2.984, 4.738, 9.061], [1.119, 6.677, 9.061], [4.103, 0.215, 9.061], [7.461, 3.446, 9.061], [5.596, 5.384, 9.061], [3.73, 7.323, 9.061], [6.715, 0.862, 9.061], [0.0, 0.0, 7.0], [2.611, 0.646, 7.0], [0.746, 2.584, 7.0], [-1.119, 4.523, 7.0], [-2.984, 6.461, 7.0], [5.222, 1.292, 7.0], [3.357, 3.231, 7.0], [1.492, 5.169, 7.0], [-0.373, 7.107, 7.0], [7.834, 1.938, 7.0], [5.969, 3.877, 7.0], [4.103, 5.815, 7.0], [2.238, 7.753, 7.0]]}, "structure_after_dft": {"cell_A": [[9.699, 0.0, 0.0], [-4.849, 8.4, 0.0], [0.0, 0.0, 28.114]], "symbols": ["W", "S", "Se", "W", "S", "Se", "W", "S", "Se", "W", "S", "Se", "W", "S", "Se", "W", "S", "Se", "W", "S", "Se", "W", "S", "Se", "W", "S", "Se", "Ru", "Ru", "Ru", "Ru", "Ru", "Ru", "Ru", "Ru", "Ru", "Ru", "Ru", "Ru", "Ru", "Ru", "Ru", "Ru", "Ru", "Ru", "Ru", "Ru", "Ru", "Ru", "Ru", "Ru", "Ru", "Ru", "Ru", "Ru", "Ru", "Ru", "Ru", "Ru", "Ru", "Ru", "Ru", "Ru", "Ru", "Ru", "Ru", "Ru", "Ru", "Ru", "Ru", "Ru", "Ru", "Ru", "Ru", "Ru", "Ru", "Ru", "Ru", "Ru", "Ru", "Ru", "Ru", "Ru", "Ru", "Ru", "Ru", "Ru", "Ru", "Ru", "Ru", "Ru", "Ru"], "positions_A": [[3.622, 7.853, 19.299], [3.551, 9.746, 17.756], [3.634, 9.712, 21.003], [1.962, 10.635, 19.355], [1.885, 12.461, 17.754], [1.97, 12.524, 21.0], [0.33, 13.421, 19.3], [0.368, 15.286, 17.655], [0.369, 15.287, 20.991], [6.853, 7.787, 19.299], [6.908, 9.613, 17.753], [6.81, 9.655, 21.0], [5.229, 10.612, 19.254], [5.218, 12.486, 17.62], [5.218, 12.487, 20.932], [3.59, 13.415, 19.253], [3.678, 15.302, 17.756], [3.608, 15.247, 21.002], [10.092, 7.834, 19.354], [10.068, 9.688, 17.824], [10.068, 9.687, 21.075], [8.451, 10.592, 19.355], [8.427, 12.412, 17.757], [8.413, 12.501, 21.003], [6.837, 13.433, 19.253], [6.863, 15.387, 17.752], [6.875, 15.281, 20.999], [0.002, -0.021, 15.419], [2.59, 0.701, 15.462], [0.764, 2.635, 15.436], [-1.084, 4.483, 15.435], [-3.004, 6.47, 15.419], [5.222, 1.292, 15.498], [3.376, 3.297, 15.467], [1.441, 5.16, 15.435], [-0.44, 7.09, 15.466], [7.881, 1.889, 15.466], [6.027, 3.866, 15.462], [4.122, 5.828, 15.419], [2.2, 7.708, 15.461], [-0.373, 1.508, 13.39], [2.238, 2.154, 13.39], [0.373, 4.092, 13.39], [-1.492, 6.03, 13.39], [-3.357, 7.969, 13.39], [4.85, 2.8, 13.39], [2.984, 4.738, 13.39], [1.119, 6.677, 13.39], [4.103, 0.215, 13.39], [7.461, 3.446, 13.39], [5.596, 5.384, 13.39], [3.73, 7.323, 13.39], [6.715, 0.862, 13.39], [0.0, 0.0, 11.246], [2.611, 0.646, 11.246], [0.746, 2.584, 11.246], [-1.119, 4.523, 11.246], [-2.984, 6.461, 11.246], [5.222, 1.292, 11.246], [3.357, 3.231, 11.246], [1.492, 5.169, 11.246], [-0.373, 7.107, 11.246], [7.834, 1.938, 11.246], [5.969, 3.877, 11.246], [4.103, 5.815, 11.246], [2.238, 7.753, 11.246], [-0.373, 1.508, 9.106], [2.238, 2.154, 9.106], [0.373, 4.092, 9.106], [-1.492, 6.03, 9.106], [-3.357, 7.969, 9.106], [4.85, 2.8, 9.106], [2.984, 4.738, 9.106], [1.119, 6.677, 9.106], [4.103, 0.215, 9.106], [7.461, 3.446, 9.106], [5.596, 5.384, 9.106], [3.73, 7.323, 9.106], [6.715, 0.862, 9.106], [0.0, 0.0, 7.061], [2.611, 0.646, 7.061], [0.746, 2.584, 7.061], [-1.119, 4.523, 7.061], [-2.984, 6.461, 7.061], [5.222, 1.292, 7.061], [3.357, 3.231, 7.061], [1.492, 5.169, 7.061], [-0.373, 7.107, 7.061], [7.834, 1.938, 7.061], [5.969, 3.877, 7.061], [4.103, 5.815, 7.061], [2.238, 7.753, 7.061]]}}, {"contact_thickness": "6 planes", "contact_strains": [-0.0024, -0.0024], "area_A2": 81.47, "weight": 0.5, "values": {"electron_barrier_eV": 0.655, "hole_barrier_eV": 1.275, "work_function_of_slab_underside_eV": 5.158, "vacuum_level_change_on_adding_sheet_eV": -1.175, "rigid_work_of_separation_J_per_m2": 1.357, "spacing_between_outer_planes_A": 2.308}, "largest_force_eV_per_A": 0.039, "structure_from_learned_potential": {"cell_A": [[9.699, 0.0, 0.0], [-4.849, 8.4, 0.0], [0.0, 0.0, 30.255]], "symbols": ["W", "S", "Se", "W", "S", "Se", "W", "S", "Se", "W", "S", "Se", "W", "S", "Se", "W", "S", "Se", "W", "S", "Se", "W", "S", "Se", "W", "S", "Se", "Ru", "Ru", "Ru", "Ru", "Ru", "Ru", "Ru", "Ru", "Ru", "Ru", "Ru", "Ru", "Ru", "Ru", "Ru", "Ru", "Ru", "Ru", "Ru", "Ru", "Ru", "Ru", "Ru", "Ru", "Ru", "Ru", "Ru", "Ru", "Ru", "Ru", "Ru", "Ru", "Ru", "Ru", "Ru", "Ru", "Ru", "Ru", "Ru", "Ru", "Ru", "Ru", "Ru", "Ru", "Ru", "Ru", "Ru", "Ru", "Ru", "Ru", "Ru", "Ru", "Ru", "Ru", "Ru", "Ru", "Ru", "Ru", "Ru", "Ru", "Ru", "Ru", "Ru", "Ru", "Ru", "Ru", "Ru", "Ru", "Ru", "Ru", "Ru", "Ru", "Ru", "Ru", "Ru", "Ru", "Ru", "Ru"], "positions_A": [[5.326, 8.259, 21.469], [5.353, 10.192, 19.96], [5.352, 10.112, 23.206], [3.733, 11.064, 21.534], [3.712, 12.915, 19.991], [3.712, 12.914, 23.255], [2.095, 13.82, 21.535], [2.074, 15.656, 19.961], [2.061, 15.717, 23.204], [8.529, 8.243, 21.513], [8.557, 10.113, 19.953], [8.56, 10.114, 23.21], [6.954, 11.075, 21.513], [6.906, 12.96, 19.962], [6.963, 12.94, 23.206], [5.303, 13.861, 21.536], [5.246, 15.698, 19.962], [5.315, 15.737, 23.208], [11.78, 8.245, 21.471], [11.85, 10.126, 19.96], [11.806, 10.086, 23.205], [10.193, 11.024, 21.512], [10.231, 12.854, 19.961], [10.163, 12.892, 23.207], [8.567, 13.841, 21.472], [8.556, 15.713, 19.912], [8.56, 15.715, 23.159], [-0.017, 0.0, 17.555], [2.624, 0.657, 17.552], [0.721, 2.539, 17.6], [-1.12, 4.52, 17.629], [-2.966, 6.517, 17.603], [5.212, 1.294, 17.55], [3.362, 3.217, 17.55], [1.534, 5.124, 17.603], [-0.319, 7.106, 17.603], [7.778, 1.924, 17.601], [5.944, 3.92, 17.6], [4.116, 5.831, 17.556], [2.252, 7.735, 17.558], [-0.373, 1.508, 15.524], [2.238, 2.154, 15.524], [0.373, 4.092, 15.524], [-1.492, 6.03, 15.524], [-3.357, 7.969, 15.524], [4.85, 2.8, 15.524], [2.984, 4.738, 15.524], [1.119, 6.677, 15.524], [4.103, 0.215, 15.524], [7.461, 3.446, 15.524], [5.596, 5.384, 15.524], [3.73, 7.323, 15.524], [6.715, 0.862, 15.524], [0.0, 0.0, 13.352], [2.611, 0.646, 13.352], [0.746, 2.584, 13.352], [-1.119, 4.523, 13.352], [-2.984, 6.461, 13.352], [5.222, 1.292, 13.352], [3.357, 3.231, 13.352], [1.492, 5.169, 13.352], [-0.373, 7.107, 13.352], [7.834, 1.938, 13.352], [5.969, 3.877, 13.352], [4.103, 5.815, 13.352], [2.238, 7.753, 13.352], [-0.373, 1.508, 11.226], [2.238, 2.154, 11.226], [0.373, 4.092, 11.226], [-1.492, 6.03, 11.226], [-3.357, 7.969, 11.226], [4.85, 2.8, 11.226], [2.984, 4.738, 11.226], [1.119, 6.677, 11.226], [4.103, 0.215, 11.226], [7.461, 3.446, 11.226], [5.596, 5.384, 11.226], [3.73, 7.323, 11.226], [6.715, 0.862, 11.226], [0.0, 0.0, 9.06], [2.611, 0.646, 9.06], [0.746, 2.584, 9.06], [-1.119, 4.523, 9.06], [-2.984, 6.461, 9.06], [5.222, 1.292, 9.06], [3.357, 3.231, 9.06], [1.492, 5.169, 9.06], [-0.373, 7.107, 9.06], [7.834, 1.938, 9.06], [5.969, 3.877, 9.06], [4.103, 5.815, 9.06], [2.238, 7.753, 9.06], [-0.373, 1.508, 7.0], [2.238, 2.154, 7.0], [0.373, 4.092, 7.0], [-1.492, 6.03, 7.0], [-3.357, 7.969, 7.0], [4.85, 2.8, 7.0], [2.984, 4.738, 7.0], [1.119, 6.677, 7.0], [4.103, 0.215, 7.0], [7.461, 3.446, 7.0], [5.596, 5.384, 7.0], [3.73, 7.323, 7.0], [6.715, 0.862, 7.0]]}, "structure_after_dft": {"cell_A": [[9.699, 0.0, 0.0], [-4.849, 8.4, 0.0], [0.0, 0.0, 30.255]], "symbols": ["W", "S", "Se", "W", "S", "Se", "W", "S", "Se", "W", "S", "Se", "W", "S", "Se", "W", "S", "Se", "W", "S", "Se", "W", "S", "Se", "W", "S", "Se", "Ru", "Ru", "Ru", "Ru", "Ru", "Ru", "Ru", "Ru", "Ru", "Ru", "Ru", "Ru", "Ru", "Ru", "Ru", "Ru", "Ru", "Ru", "Ru", "Ru", "Ru", "Ru", "Ru", "Ru", "Ru", "Ru", "Ru", "Ru", "Ru", "Ru", "Ru", "Ru", "Ru", "Ru", "Ru", "Ru", "Ru", "Ru", "Ru", "Ru", "Ru", "Ru", "Ru", "Ru", "Ru", "Ru", "Ru", "Ru", "Ru", "Ru", "Ru", "Ru", "Ru", "Ru", "Ru", "Ru", "Ru", "Ru", "Ru", "Ru", "Ru", "Ru", "Ru", "Ru", "Ru", "Ru", "Ru", "Ru", "Ru", "Ru", "Ru", "Ru", "Ru", "Ru", "Ru", "Ru", "Ru", "Ru"], "positions_A": [[5.332, 8.264, 21.402], [5.365, 10.212, 19.892], [5.369, 10.115, 23.143], [3.741, 11.065, 21.488], [3.718, 12.921, 19.958], [3.716, 12.92, 23.207], [2.097, 13.827, 21.489], [2.076, 15.652, 19.896], [2.064, 15.732, 23.146], [8.53, 8.258, 21.446], [8.563, 10.123, 19.827], [8.566, 10.122, 23.143], [6.969, 11.084, 21.446], [6.904, 12.979, 19.897], [6.977, 12.947, 23.147], [5.312, 13.871, 21.491], [5.239, 15.703, 19.896], [5.319, 15.756, 23.145], [11.79, 8.25, 21.404], [11.869, 10.132, 19.894], [11.807, 10.086, 23.145], [10.197, 11.023, 21.445], [10.245, 12.85, 19.892], [10.159, 12.892, 23.144], [8.575, 13.851, 21.404], [8.564, 15.72, 19.783], [8.566, 15.722, 23.089], [-0.049, -0.007, 17.553], [2.624, 0.66, 17.542], [0.708, 2.544, 17.588], [-1.12, 4.523, 17.623], [-2.971, 6.527, 17.594], [5.207, 1.296, 17.541], [3.362, 3.213, 17.541], [1.54, 5.124, 17.594], [-0.32, 7.097, 17.589], [7.771, 1.918, 17.592], [5.951, 3.928, 17.588], [4.123, 5.862, 17.554], [2.272, 7.714, 17.554], [-0.373, 1.508, 15.52], [2.238, 2.154, 15.52], [0.373, 4.092, 15.52], [-1.492, 6.03, 15.52], [-3.357, 7.969, 15.52], [4.85, 2.8, 15.52], [2.984, 4.738, 15.52], [1.119, 6.677, 15.52], [4.103, 0.215, 15.52], [7.461, 3.446, 15.52], [5.596, 5.384, 15.52], [3.73, 7.323, 15.52], [6.715, 0.862, 15.52], [0.0, 0.0, 13.386], [2.611, 0.646, 13.386], [0.746, 2.584, 13.386], [-1.119, 4.523, 13.386], [-2.984, 6.461, 13.386], [5.222, 1.292, 13.386], [3.357, 3.231, 13.386], [1.492, 5.169, 13.386], [-0.373, 7.107, 13.386], [7.834, 1.938, 13.386], [5.969, 3.877, 13.386], [4.103, 5.815, 13.386], [2.238, 7.753, 13.386], [-0.373, 1.508, 11.234], [2.238, 2.154, 11.234], [0.373, 4.092, 11.234], [-1.492, 6.03, 11.234], [-3.357, 7.969, 11.234], [4.85, 2.8, 11.234], [2.984, 4.738, 11.234], [1.119, 6.677, 11.234], [4.103, 0.215, 11.234], [7.461, 3.446, 11.234], [5.596, 5.384, 11.234], [3.73, 7.323, 11.234], [6.715, 0.862, 11.234], [0.0, 0.0, 9.102], [2.611, 0.646, 9.102], [0.746, 2.584, 9.102], [-1.119, 4.523, 9.102], [-2.984, 6.461, 9.102], [5.222, 1.292, 9.102], [3.357, 3.231, 9.102], [1.492, 5.169, 9.102], [-0.373, 7.107, 9.102], [7.834, 1.938, 9.102], [5.969, 3.877, 9.102], [4.103, 5.815, 9.102], [2.238, 7.753, 9.102], [-0.373, 1.508, 7.06], [2.238, 2.154, 7.06], [0.373, 4.092, 7.06], [-1.492, 6.03, 7.06], [-3.357, 7.969, 7.06], [4.85, 2.8, 7.06], [2.984, 4.738, 7.06], [1.119, 6.677, 7.06], [4.103, 0.215, 7.06], [7.461, 3.446, 7.06], [5.596, 5.384, 7.06], [3.73, 7.323, 7.06], [6.715, 0.862, 7.06]]}}], "notes_on_the_results": {"notes": ["the sheet is polar, so its ionisation energy and affinity are those of the side that faces the contact; on the free sheet's far side the vacuum level differs from that side's by −0.71 eV, in r²SCAN", "the sheet is chemically bound, by over 1 J/m², so mixed states may lie in its gap, and the barriers only say where the free sheet's edges would lie"]}, "run_times": ["starting structure from the learned potential PET-MAD, 2 runs (92 to 105 atoms): 78 to 80 s each on 16 vCPUs (AMD EPYC).", "r²SCAN+rVV10 relaxation in our DFT code (92 atoms): 509 s on 16 vCPUs (AMD EPYC).", "r²SCAN+rVV10 single point in our DFT code, 2 runs (92 to 105 atoms): 192 to 204 s each on 60 vCPUs (AMD EPYC).", "r²SCAN+rVV10 single points on the whole and its two parts in our DFT code (92 atoms): 259 s on 16 vCPUs (AMD EPYC).", "r²SCAN+rVV10 relaxation in our DFT code (105 atoms): 170 s on 60 vCPUs (AMD EPYC).", "r²SCAN+rVV10 single points on the whole and its two parts in our DFT code (105 atoms): 88 s on 60 vCPUs (AMD EPYC)."]}